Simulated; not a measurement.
{"formula": "Y2MgRh5Si2", "space_group": "P4/mbm", "property": "optical response and colour of a metal", "method": {"name": "r²SCAN", "program": "dft", "known_error": "In our tests on 21 metals, its reflectance near 633 nm missed the measured one by 4 percentage points in the median, but by 19 to 28 in copper, TiN and AuAl₂, and in an earlier test by 38 in VN."}, "notes": ["The spectrum is that of independent particles, without local fields or spin–orbit coupling. The free electrons' damping isn't calculated, but taken as 0.1 eV. The transitions between bands are smeared by 0.1 eV, and their lifetimes, which would smooth peaks and dips, are left out.", "A reflectance is a flat surface's at normal incidence, and the colour is that of its mirror reflection in daylight. They and ε are means over polarisations. The film is free-standing and has that mean ε, and the sunlight is AM1.5G. The sphere is far smaller than the wavelength, and a value for a range is a mean over photon energy.", "The lowest plasmon is taken as the first energy at which ε₁ rises through zero with an ε₂ under 2, or under 5 if that zero is sharp. The strongest peak of energy loss can lie far higher. Over 8 eV ε₁ often grazes zero, so the plasmon can be many eV wide, and another zero could have counted. Its energy hasn't been tested against measurement."], "values": {"unscreened_plasma_energy_of_free_electrons_eV": 3.43, "least_unscreened_plasma_energy_over_polarisations_eV": 1.76, "polarisation_of_plasmon_and_onset": "along c", "lowest_plasmon_eV": 13.43, "interband_onset_eV": null, "reflectance_percent": {"450 nm": 41, "550 nm": 55, "633 nm": 59, "650 nm": 59}, "permittivity_at_633_nm": {"ε1": -3.9, "ε2": 17}, "interband_ε2": {"0.5 eV": 60, "0.75 eV": 42, "1 eV": 34, "1.25 eV": 28, "1.5 eV": 25, "2 eV": 16, "3 eV": 8.6, "5 eV": 9.2}, "plasmonic_quality_−ε1/ε2_at_633_nm": 0.23, "colour_CIELAB": {"L*": 79, "a*": -1, "b*": 14, "C*": 14}, "sunlight_absorbed_by_an_opaque_piece_percent": 43, "daylight_through_a_10_nm_film_percent": 31, "width_of_hyperbolic_range_eV": 0.0, "absorption_of_a_small_sphere_in_water_um2_per_um3": {"400 to 700 nm": 21, "700 to 1350 nm": 4.9}, "mean_interband_ε2_from_800_to_2500_nm": 36}, "structure": {"cell": {"a": 9.835, "c": 3.406}, "sites": [["Y", "4g", 0.1747, 0.6747, 0], ["Mg", "2a", 0, 0, 0], ["Rh", "2c", 0, 0.5, 0.5], ["Rh", "8j", 0.0693, 0.2176, 0.5], ["Si", "4g", 0.376, 0.876, 0]], "relaxed_in": "r²SCAN", "starting_structure": "a calculated one from the Alexandria database"}, "ground_state": {"method": "r²SCAN", "program": "dft", "energy_above_hull_meV_per_atom": 2, "magnetic_order": "none"}, "notes_on_the_results": {"notes": ["The free electrons' plasma energy is 3.43 eV (1.8 across c and 5.4 along c). The plasmon is given for light polarised along c, where the crystal conducts best. That polarisation's ε₁ first rises through zero at 2.89 eV, but with an ε₂ of 6.1 that is too damped to count as a plasmon. The lowest zero that is sharp, or has little loss, is the plasmon at 13.43 eV.", "For light polarised along c, the ε₂ of the transitions between bands is already over 1 at 0.3 eV, the lowest energy that is looked at, so no onset is given. A clear window, in which it stays under 1 just above the plasmon, is looked for only where the plasmon lies under 5 eV.", "At 633 nm, by axis, ε is 1.1 + 19i across c and −14 + 13i along c. Depending on the polarisation, it reflects 52% across c and 73% along c, a contrast of 21 points.", "The absorption of a small sphere of it in water has no strong, clear peak between 0.5 and 5 eV, but rises to 54 μm² per μm³ by 5 eV. The sphere's plasmon needs ε₁ near −3.5 and a small ε₂.", "From 0.3 eV, the lowest energy that is looked at, to 2.07 eV, ε₁ is negative for one polarisation and positive for another, and that is the widest of several such stretches. But to count as hyperbolic it has to be larger in size than ε₂ in both, and no such range is 0.05 eV wide. Within that stretch it comes nearest at 0.45 eV, where ε is 16 + 62i across c and −96 + 91i along c."]}, "run_times": {"this_property": ["r²SCAN single point with independent-particle optics (20 atoms, 224 k-points, 112-point k-mesh for the optics, 298 bands, k·p interpolation between the k-points): 4.8 min on 4 vCPUs (Intel Xeon)."]}}